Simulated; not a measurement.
{"step": "Ti(N(CH3)2)* → Ti* + N(CH3)2*", "face": "TiN(100)", "about": "Part of a network of reactions for the thermal atomic layer deposition of TiN on itself. The slab was cut from the crystal at rev-vdW-DF2's lattice (a = 4.230 Å), and is 6.4 Å thick, with its lowest 50% of atoms held and N and Ti outermost. In rev-vdW-DF2 it had the lowest surface energy of 6 endings with the film's own formula, of 6 low-index faces that aren't polar, each in its smallest cell. In rev-vdW-DF2's tests of this slab with Cl, CO and an adatom, a finer k-mesh than the energies' moved an energy of adsorption by up to 0.03 eV (1.4%), a wider cell (where the site was the same) by 0.010 eV (0.5%), and more held layers by 0.12 eV (6.2%), where the percentages are of those energies' mean size. Its low work function can bring the program's warning of density in the vacuum, but 7.5 Å more vacuum moved the energies of NH₃, NH₂ and Br by under 0.001 eV (0.1% of their binding). Vibrations are taken on a rigid slab, so by the reduced mass the stretch of a bond to one of its N, other than H's, can be a quarter or more too low.", "method": "Plane-wave PAW DFT in our DFT code. rev-vdW-DF2 made the structures and vibrations, from starts that learned potentials proposed, and r²SCAN+rVV10, optB88-vdW and RPBE are single points on those structures. optB88-vdW is close kin to rev-vdW-DF2, so their agreement shows little, and RPBE has no dispersion, so it binds large fragments too weakly. A star marks what is adsorbed. Each fragment is alone in its cell on a clean face, where a film that grows is crowded and rough. Energies are electronic, with no zero-point energy unless they say so. The slab is Ti48N48, with its lowest 48 atoms held, in a cell of 1.07 nm² by 25 Å, with a dipole correction. Its k-mesh is 2×2 shifted for structures and 3×3 for energies, which are extrapolated from a Gaussian smearing of 0.2 eV. Each energy had a search for lower electronic states. rev-vdW-DF2's also tested for a magnet, and the other methods have spin only where it found one. Wavenumbers are with the slab held still, so by the reduced mass the stretch of a bond to one of its atoms is too low, by up to about half where that atom is much the lighter. Reactants and products are each at their lowest found, and apart, from runs that aren't among those timed here. Atoms count as bonded within 1.22 times the sum of their covalent radii plus 0.1 Å, and hollows of different stacking aren't told apart.", "search": "The learned potential PET-MAD began 18 scans and 40 guesses with the bonds half made, and refined the lowest, which it also tried at 24 other places. Another learned potential climbed from 32 copies of the lowest tops. DFT tried 4 of the lowest paths, and a lower one may exist. Moves between sites and conformers are taken to be faster than the step. One calculator jumped between all these structures, which is the likely cause of any warning on its trajectory's energy.", "known_errors": ["Against 15 barriers of small molecules on Ru, Rh, Ir and NiAl, derived from measurements (three are those of functionals that match molecular beams, one of them RPBE), the mean absolute error was 0.41 eV (46% of the mean size) in rev-vdW-DF2, 0.50 (55%) in r²SCAN+rVV10, 0.35 (39%) in optB88-vdW and 0.16 (18%) in RPBE. On average rev-vdW-DF2 put the 7 from the gas 0.56 eV (77%) too low, the 5 splittings on the surface 0.29 eV (31%) too low and the 3 recombinations 0.28 eV (22%) too high. In rev-vdW-DF2, 29 differences between them of over 0.2 eV (0.87 on average) were 58% off, and 86% had the right sign. So rev-vdW-DF2 missed our pass mark (0.2 eV and 25%, with differences under 50% off and 85% right in sign). RPBE met it. Trends between faces are barely tested. No measured case had a halogen, a precursor or a large ligand, or was on Mo or a silicide.", "In all 26 whole reactions that were checked against tabulated enthalpies (of metal halides, carbonyls and RuO₄), all four methods put the way from the gaseous precursor to the film too far uphill, by a mean 1.6 to 1.9 eV a molecule (47% to 57% of the mean size). Their spread doesn't show this error, and how it's shared among the steps is unknown.", "A random 162 steps were searched again on PET-MAD alone, about three times as hard and from another seed. In rev-vdW-DF2 its top was over 0.1 eV lower (about 14% of a typical barrier) in 24, and that much higher in 11. Only 10 of the lower ones were converged saddles that lead to the products, and those were at most 0.5 eV lower.", "As a test of the program alone, VASP made r²SCAN+rVV10 single points on the same structures for 1099 steps of smaller fragments without spin. Its barriers differed from our DFT code's by a mean 0.004 eV (0.6% of their mean size), and by at most 0.03."], "outcome": "The top is a saddle that was converged on DFT's forces, with a negative curvature along its mode. DFT relaxations from its two sides gave the structures before and after it. Those could stop at 0.05 eV/Å, so either may be a shelf and no true minimum.", "top_above_the_reactants_eV": {"rev-vdW-DF2": 1.35, "r²SCAN+rVV10": 1.44, "optB88-vdW": 1.32, "RPBE": 1.27, "range": "0.17 eV, 13% of their mean size (0.12 eV without RPBE)"}, "reaction_energy_eV": {"rev-vdW-DF2": 1.16, "r²SCAN+rVV10": 1.45, "optB88-vdW": 1.16, "RPBE": 1.11, "range": "0.34 eV, 28% of their mean size (0.29 eV without RPBE)", "signs": "agree"}, "rates": {"about": "By transition-state theory, at kT/h over the highest in free energy of the top and the two sides, with no tunnelling, diffusion or count of equivalent paths. Where two fragments meet, a constant is per site, and is to be multiplied by both coverages. The adsorbate's atoms vibrate harmonically on a rigid slab, with imaginary modes and those under 50 cm⁻¹ raised to that, which understates the entropy of what is loosely bound.", "°C": [200, 300, 400], "forward": {"rev-vdW-DF2_zero_point_change_to_the_top_eV": -0.06, "rev-vdW-DF2_prefactor_over_the_top_at_300_°C_per_s": "4.6e+12", "log10_rate_constant_per_s": {"rev-vdW-DF2": [-1.1, 1.3, 3.0], "r²SCAN+rVV10": [-2.1, 0.5, 2.4], "optB88-vdW": [-0.8, 1.6, 3.2], "RPBE": [-0.3, 2.0, 3.6], "range": [1.8, 1.5, 1.2], "range_without_RPBE": [1.3, 1.1, 0.8]}}, "backward": {"rev-vdW-DF2_zero_point_change_to_the_top_eV": -0.04, "rev-vdW-DF2_prefactor_over_the_top_at_300_°C_per_s": "2.5e+12", "log10_rate_constant_per_s": {"rev-vdW-DF2": [10.8, 11.1, 11.3], "r²SCAN+rVV10": [12.9, 12.9, 12.8], "optB88-vdW": [11.1, 11.3, 11.5], "RPBE": [11.1, 11.3, 11.5], "range": [2.1, 1.8, 1.5], "range_without_RPBE": [2.1, 1.8, 1.5]}}}, "in_rev-vdW-DF2": {"apart": {"Ti(N(CH3)2)*": "Ti to 1 N and 4 Ti; N to 1 Ti", "Ti*": "Ti to 2 N and 2 Ti", "N(CH3)2*": "N to 1 Ti"}, "along_the_path": {"before": {"eV_against_the_top_on_the_structures_mesh": -0.38, "parting_Ti1–C2_Å": 2.54, "bonded": "Ti to 2 N and 2 Ti; N to 1 Ti"}, "top": {"eV_against_the_top_on_the_structures_mesh": 0.0, "parting_Ti1–C2_Å": 3.04, "bonded": "Ti to 1 N and 4 Ti; N to 1 Ti"}, "after": {"eV_against_the_top_on_the_structures_mesh": -0.09, "parting_Ti1–C2_Å": 3.97, "bonded": "Ti to 1 N and 4 Ti; N to 1 Ti"}}, "at_the_top": {"bonds_to_the_slab_Å": {"Ti1–N(s)": [1.88], "Ti1–Ti(s)": [2.69, 2.73, 3.2, 3.25], "N6–Ti(s)": [2.02]}, "own_bonds_Å": {"C2–H3": 1.14, "C2–N6": 1.43, "N6–C7": 1.45}, "bader_charge_e": -0.0, "bader_charges_e": {"Ti1": 0.6, "C2": 0.34, "N6": -1.08, "C7": 0.36}, "work_function_eV": {"clean": 3.17, "with_it": 3.09}, "d_band_centre_of_the_bonded_atoms_when_clean_eV": 0.79, "moment_of_the_cell_μB": 1.24, "largest_move_of_a_slab_atom_Å": 0.28, "wavenumbers_cm-1": "68i 81 87 104 121 180 245 270 278 291 309 511 929 1042 1064 1090 1154 1189 1352 1380 1394 1415 1423 1429 2474 2723 2807 2876 2885 2931", "structure_Å": "Ti1 0.00 0.00 1.82; C2 2.81 -0.50 2.85; H3 1.91 -1.21 2.80; H4 2.48 0.48 2.43; H5 3.01 -0.35 3.93; N6 3.95 -0.99 2.15; C7 4.78 -1.86 2.95; H8 4.36 -2.88 3.07; H9 5.78 -1.97 2.49; H10 4.94 -1.45 3.97; Ti(s) -0.91 2.39 -0.10; Ti(s) 1.68 0.73 -0.15; Ti(s) -2.61 -0.17 -0.11; Ti(s) -0.09 -1.93 -0.11; N(s) -0.46 0.24 0.01; Ti(s) 4.08 -1.00 0.13"}}, "run_times": ["a search for a fragment's poses with the learned potential PET-MAD (106 atoms): 474 s on 16 vCPUs (AMD EPYC).", "a search for a step's saddles with the learned potential PET-MAD (106 atoms): 1,433 s on 16 vCPUs (Intel Xeon).", "rev-vdW-DF2 search for a saddle and its ends in our DFT code, with the learned potential PET-MAD choosing the steps, 2 runs (106 atoms): 1,439 to 5,228 s each on 16 vCPUs (AMD EPYC, Intel Xeon).", "rev-vdW-DF2 relaxation of a slab in our DFT code (96 atoms): 72 s on 16 vCPUs (Intel Xeon).", "rev-vdW-DF2 single point on a slab in our DFT code, with a search for lower electronic states, 2 runs (96 atoms): 53 to 339 s each on 16 vCPUs (AMD EPYC, Intel Xeon).", "r²SCAN+rVV10 single point on a slab in our DFT code, with a search for lower electronic states (96 atoms): 141 s on 16 vCPUs (AMD EPYC).", "optB88-vdW single point on a slab in our DFT code, with a search for lower electronic states (96 atoms): 53 s on 16 vCPUs (AMD EPYC).", "RPBE single point on a slab in our DFT code, with a search for lower electronic states (96 atoms): 125 s on 16 vCPUs (Intel Xeon).", "searches for saddles and their ends with a learned potential, and not DFT (106 atoms): 20 s on one shared H100.", "rev-vdW-DF2 single point on a slab in our DFT code, with a search for lower electronic states (106 atoms): 850 s on 32 vCPUs (Intel Xeon).", "r²SCAN+rVV10 single point on a slab in our DFT code, with a search for lower electronic states (106 atoms): 692 s on 32 vCPUs (Intel Xeon).", "optB88-vdW single point on a slab in our DFT code, with a search for lower electronic states (106 atoms): 234 s on 32 vCPUs (Intel Xeon).", "RPBE single point on a slab in our DFT code, with a search for lower electronic states (106 atoms): 701 s on 32 vCPUs (Intel Xeon).", "rev-vdW-DF2 force constants of an adsorbate by finite differences in our DFT code, 2 runs (106 atoms): 862 to 1,535 s each on 16 vCPUs (AMD EPYC)."]}